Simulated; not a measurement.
{"formula": "IBr3Cl2", "space_group": "C2/c", "property": "relaxed structure and formation energy", "method": {"name": "r²SCAN+rVV10", "program": "dft", "known_error": "On crystals of molecules or chains in our tests, it missed measured formation enthalpies by 0.07 eV per atom and volumes by 3% on average. Its competing phases and elements may have used any of our builds. Put on one zero, their energies agreed within 0.13 meV per atom in nine of ten, but about one magnetic run in fifty ended in another state."}, "notes": ["The values with spin–orbit coupling rest on a further run, with no atom moved. All the others leave it out.", "The hull is built from a list of measured and predicted phases of these elements, in the same method. Most of those were relaxed by a learned potential and then loosely by DFT, which in a few left the potential's cell as it was.", "A label such as Br1 counts that element's sites, in the structure's order.", "The formation energy is relative to solid I₂, solid Br₂ and Cl₂ molecules.", "The gap of a halide in r²SCAN+rVV10 is typically 25 to 35% too narrow, by our tests."], "caution": "Some of these results are doubtful; see the notes after them.", "values": {"formation_energy_eV_per_atom": -0.109, "energy_above_hull_meV_per_atom": 59, "cohesive_energy_eV_per_atom": 1.53, "band_gap_eV": 1.94, "gap_is_direct": false, "least_direct_gap_eV": 2.0, "density_g_per_cm3": 3.76, "volume_Å3_per_atom": 32.25, "magnetic_order": "none", "formation_energy_with_spin_orbit_eV_per_atom": -0.11, "band_gap_with_spin_orbit_eV": 1.88, "least_direct_gap_with_spin_orbit_eV": 1.94, "dimensions_of_bonding": 1, "is_polar": false, "nearest_neighbours_Å": {"Br–Cl": 2.4, "I–Br": 2.57}, "neighbours": {"I": "2 Br at 2.57 Å (96° apart)", "Br1": "2 Cl at 2.40 Å (180° apart)", "Br2": "1 I at 2.57 Å and 1 Cl at 2.64 Å (I–Br–Cl 177°)", "Cl": "2 Br at 2.40 and 2.64 Å (93° apart)"}, "lowest_mixture_of_other_formulas": [{"formula": "ICl3", "space_group": "P-1", "share_of_atoms": 0.444, "formation_energy_eV_per_atom": -0.355, "structure_is_from": "the Materials Project"}, {"formula": "Br2", "share_of_atoms": 0.333}, {"formula": "IBr3", "space_group": "P-1", "share_of_atoms": 0.222, "formation_energy_eV_per_atom": -0.043, "structure_is_by_analogy": true}], "energy_above_that_mixture_meV_per_atom": 59}, "structure": {"cell": {"a": 9.242, "b": 13.978, "c": 7.029, "beta": 121.55}, "sites": [["I", "4e", 0, 0.1911, 0.25], ["Br", "4e", 0, 0.9408, 0.25], ["Br", "8f", 0.1025, 0.3136, 0.074], ["Cl", "8f", 0.2757, 0.0588, 1.0835]], "relaxed_in": "r²SCAN+rVV10", "before_relaxation": {"source": "a calculated one from the Alexandria database", "space_group": "C2/c", "cell": {"a": 10.946, "b": 14.126, "c": 7.969, "beta": 110.85}, "sites": [["I", "4e", 0, 0.2161, 0.25], ["Br", "4e", 0, 0.9389, 0.25], ["Br", "8f", 0.1434, 0.3317, 0.1409], ["Cl", "8f", 0.2165, 0.058, 0.9742]]}}, "notes_on_the_results": {"notes": ["DFT reaches this structure both by itself and after a learned potential has taken the relaxation's first steps. No distortion of lower symmetry was looked for, except any that an order of spins or orbitals brings, so the crystal may be unstable against one.", "The crystal's relaxation moved far from the starting structure.", "The strongest bonds, judged by their lengths, form chains, and the shortest contact between those is I–Br at 3.50 Å.", "No moments survive from a start with parallel spins.", "The band gap is indirect, from a point near k = (0.3, 0, −0.28) to a point near k = (0.63, 0, −0.25). At their nearest, the two edges' k-points lie 0.28 Å⁻¹ apart. The least direct gap lies at a point near k = (0.39, 0, −0.37). Here k is in the reciprocal axes of the conventional cell."]}, "run_times": {"relaxation_and_ground_state": ["The learned potential PET-MAD, first guess at the structure, which DFT may not use (12 atoms): 17 s on 4 vCPUs (Intel Xeon).", "r²SCAN+rVV10 single point, 3 runs (12 atoms): from 10 s (3×3×3 k-mesh) to 27 s (24 k-points, spin-polarised) on 4 vCPUs (Intel Xeon), summing to 63 s.", "r²SCAN+rVV10 relaxation, 4 runs (12 atoms): from 7 s (3×3×3 k-mesh, 2 steps) to 19 s (96 k-points, 2 steps) on 16 vCPUs (Intel Xeon), summing to 54 s.", "r²SCAN+rVV10 single point with band energies, 3 runs (12 atoms, 36 k-points): from 5 s (bands at 80 k-points) to 13 s (bands at 53 k-points) on 16 vCPUs, summing to 30 s.", "r²SCAN+rVV10+SOC single point with band energies (12 atoms, 3×3×3 k-mesh, bands at 15 k-points): 12 s on 16 vCPUs (Intel Xeon).", "Together these used 31 vCPU-minutes."]}}